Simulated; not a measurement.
{"formula": "LiYbO2", "space_group": "I4_1/amd", "property": "dielectric response", "method": {"name": "r²SCAN finite displacements for the vibrations and the Born charges, by forces and Berry phases, and PBEsol+U (U = 5.4 eV on Yb) perturbation theory for the electronic permittivity, at 0 K, in its magnetic order and averaged over that order's domains", "program": "dft", "known_error": "In our tests on magnetic insulators, nearly all with a U, PBEsol's electronic permittivity on its own structures was typically 17% above the measured one (17 crystals, whose mean errors ran from 5 to 40%), and in CrN, where it stood in as it does here, both permittivities were about 35% above those of one measured film."}, "notes": ["The values leave out spin–orbit coupling.", "The indices and the reflectance, at normal incidence, hold well below the gap and above the vibrations, and the polarisability is by Clausius and Mossotti's relation. A single permittivity is a mean over directions, and the single index and the reflectance follow from the mean electronic permittivity. The principal indices are listed lowest first, and the birefringence is their spread.", "Tensors have x along a and y in the plane of a and b, and a Born tensor is that of the atom at its site's listed position, with a row for each direction of the field.", "The listed frequencies are harmonic, at Γ and transverse, with each degenerate set given once. Stability away from Γ wasn't calculated.", "The remaining notes are on the crystal's structure and ground state.", "A real form can lie above another if it is made at high pressure or temperature. DFT can also misrank two forms, as r²SCAN puts rutile above anatase, and hcp Co above bcc.", "r²SCAN binds trivalent Yb too weakly, by about 0.6 eV for each Yb atom beyond its usual error, and divalent YbCl₂ by 0.4, in our tests against measurement. It also puts Yb's filled 4f levels too high, which narrows the gap of a compound of divalent Yb or closes it.", "Beside the open 4f shell of trivalent Ce, Eu or Yb, the gap in r²SCAN usually opens at the 4f levels, and was 4 to 8 times too narrow in our tests on five oxides.", "r²SCAN can choose the wrong magnetic order, or give one to a crystal that really has none."], "caution": "Some of these results are doubtful; see the notes after them.", "structure": {"origin_choice": 2, "cell": {"a": 4.371, "c": 10.03}, "sites": [["Li", "4a", 0, 0.75, 0.125], ["Yb", "4b", 0, 0.25, 0.375], ["O", "8e", 0, 0.25, 0.1498]], "relaxed_in": "r²SCAN", "starting_structure": "a calculated one from the Materials Project"}, "values": {"static_permittivity": 22.9, "electronic_permittivity": 4.06, "ionic_permittivity": 18.8, "refractive_index": 2.02, "principal_refractive_indices": [2.012, 2.012, 2.025], "birefringence": 0.013, "reflectance_below_the_gap": 0.114, "electronic_polarisability_Å3_per_formula_unit": 5.78, "static_permittivity_tensor": [[21.3, 0, 0], [0, 21.3, 0], [0, 0, 26.1]], "electronic_permittivity_tensor": [[4.05, 0, 0], [0, 4.05, 0], [0, 0, 4.1]], "born_charges_e": [{"site": "Li", "mean": 1.1, "tensor": [[1.11, 0, 0], [0, 1.11, 0], [0, 0, 1.07]]}, {"site": "Yb", "mean": 3.67, "tensor": [[3.7, 0, 0], [0, 3.7, 0], [0, 0, 3.6]]}, {"site": "O", "mean": -2.38, "tensor": [[-3.31, 0, 0], [0, -1.5, 0], [0, 0, -2.34]]}], "infrared_active_frequencies_cm-1": [172, 174, 257, 312, 471], "permittivity_that_each_adds": [4.6, 9.22, 2.73, 0.29, 1.96], "other_optical_frequencies_cm-1": [114, 117, 139, 202, 332, 374, 396, 468, 515], "highest_polar_longitudinal_frequency_cm-1": 668}, "ground_state": {"method": "r²SCAN", "program": "dft", "energy_above_hull_meV_per_atom": 14, "magnetic_order": "ferromagnetic", "kind_of_order_is_decided_in_this_method": false}, "notes_on_the_results": {"notes": ["Perturbation theory here doesn't take r²SCAN with spin, so the electronic permittivity is PBEsol+U's, on the same structure. HSE06 gave no electronic permittivity. The hybrid's run starts from a semilocal one with whole bands filled, and that did not reach self-consistency, as can happen where it has no gap. So PBEsol stood in for HSE06, with a U of 5.4 eV on Yb. In our tests PBEsol+U's value was 8 to 34% above HSE06's in seven magnets, and 81% in one with a narrow gap, so it doesn't compare well with another crystal's in HSE06.", "Of the 18.8 that the ions add to the mean permittivity, 9.22 comes from the vibration at 174 cm⁻¹ (kinetic energy 65% O and 33% Li), 4.60 from that at 172 cm⁻¹ (90% Li) and 2.73 from that at 257 cm⁻¹ (75% O and 18% Yb). The polar vibrations' mean frequency, weighted by what each adds and taken over inverse squares, is 191 cm⁻¹.", "The lowest optical vibration's kinetic energy is 56% Li, 29% Yb and 15% O, and the highest one's 96% O.", "The crystal's gap is narrow, so the electronic permittivity can be far off.", "Whether it has a gap depends on its magnetic state, since it is a metal in at least one other that was tried.", "The structure's symmetry forbids piezoelectricity.", "For comparison, the crystal was relaxed again and calculated wholly in PBEsol, with a U of 5.4 eV on Yb. Its volume there is 1.1% smaller. Its gap on the k-mesh is then 1.84 eV. That gives a mean electronic permittivity of 4.07 and a static one of 22.6, with the lowest vibration at 116 cm⁻¹. That relaxation, and any run in PBEsol with phonons or Berry phases, count in this record's times, but not in its values.", "The open shell's electrons have several states, with different dipoles. All the other moved cells and the resting one for the Born charges took their starting electrons from one moved cell, which had the relaxed crystal's energy, and each one's energy shows that it kept that state.", "These runs are in a smaller cell than the ground state's, and their state has its energy, but may fill the orbitals a little differently.", "The force constants come from the forces in those same cells. The separate run for the phonons ended in another state, and counts only in this record's times.", "The force constants assume the atoms' full symmetry, which the electrons partly lack, so the frequencies are less sure than usual.", "Before they were made to add up to zero, the Born charges missed that by 0.03 e per atom. So single entries may be off by up to about a tenth of e, and the figures that rest on them by several per cent.", "In the state that the vibrations and the Born charges are for, the structure isn't fully relaxed, and has forces of up to 0.02 eV/Å.", "The remaining notes are on the crystal's structure and ground state.", "The crystal lies 14 meV per atom above another structure of this formula, one built by analogy with a form of LiDyO₂, in space group Pnma.", "The magnetic order is undecided, since no other order was obtained on this structure.", "A distortion to a lower symmetry strains the crystal by up to 0.3% and shifts atoms by up to 0.06 Å, which is averaged out in the structure that is given."]}, "run_times": {"this_property": ["r²SCAN finite-difference Γ-point phonons with their ground state (8 atoms, 384 k-points, spin-polarised): 31 min on 16 vCPUs (Intel Xeon).", "r²SCAN single point with Berry-phase polarisation, 13 runs (8 atoms, 9×9×9 k-mesh, spin-polarised): 2.0 to 8.6 min each on 16 vCPUs, summing to 85 min.", "r²SCAN single point with Berry-phase polarisation, with its SCF unconverged (8 atoms, 9×9×9 k-mesh, spin-polarised): 4.2 min on 16 vCPUs (Intel Xeon).", "r²SCAN series of single points with Berry-phase polarisation, all started from the first one's electrons (8 atoms, 9×9×9 k-mesh, 13 cells, spin-polarised): 48 min on 16 vCPUs (Intel Xeon).", "HSE06 single point (8 atoms, 75 k-points, spin-polarised): 2.8 min on 16 vCPUs (Intel Xeon).", "HSE06 DFPT permittivity and Born charges with their ground state, with its SCF unconverged, 2 runs (8 atoms, 75 k-points, spin-polarised): 32 to 77 s each on 16 vCPUs (Intel Xeon).", "PBEsol+U single point, 4 runs (spin-polarised): from 53 s to 2.9 min (both of those: 32 atoms, 24 k-points) on 4 vCPUs, summing to 6.6 min.", "PBEsol+U single point (32 atoms, 108 k-points, spin-polarised): 52 s on 16 vCPUs (Intel Xeon).", "PBEsol+U search for the lowest filling of the orbitals (32 atoms, 8 k-points, spin-polarised, light settings): 9.2 min on 4 vCPUs (AMD EPYC).", "PBEsol+U single point with band energies, 2 runs (8 atoms, 384 k-points, spin-polarised): 28 s (bands at 172 k-points) and 52 s (bands at 150 k-points) on 16 vCPUs.", "PBEsol+U single point with band energies, 2 runs (8 atoms, 384 k-points, spin-polarised): 1.7 min (bands at 10 k-points) and 2.3 min (bands at 16 k-points) on 4 vCPUs.", "PBEsol+U DFPT permittivity and Born charges with their ground state (8 atoms, 144 k-points, 288-point k-mesh for the field's response in a reduced basis, 800-point k-mesh for the sum of the electric susceptibility, spin-polarised): 2.0 min on 16 vCPUs (Intel Xeon).", "PBEsol+U relaxation, 2 runs (32 atoms, spin-polarised): 3.1 min (108 k-points, 2 steps) and 9.5 min (24 k-points, 18 steps) on 16 vCPUs.", "PBEsol+U DFPT Γ-point phonons, permittivity and Born charges with their ground state (8 atoms, 144 k-points, 288-point k-mesh for the field's response in a reduced basis, 800-point k-mesh for the sum of the electric susceptibility, spin-polarised): 5.3 min on 16 vCPUs (Intel Xeon).", "Together these used 53 vCPU-hours."]}}